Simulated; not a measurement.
{"formula": "CdZrWO6", "space_group": "P4_2nm", "property": "refractive index and optical absorption", "method": {"name": "r²SCAN by independent particles, moved to HSE06's gap, without excitons, local fields, phonons or spin–orbit coupling", "program": "dft", "known_error": "In our tests on 54 crystals with direct gaps over 1.2 eV, it missed the refractive index measured below the gap by 3% on average, while Abbe numbers were about a quarter too high, and absorption near the edge was often only half the measured."}, "notes": ["If p, d or f levels of W form a band edge, spin–orbit coupling mixes them, which can brighten a weak or forbidden transition, though not one that parity forbids, and can shrink the spread between polarisations.", "The onsets share the error of HSE06's gap. In our tests on 25 oxides of early transition metals to which it gave 2 to 4 eV, HSE06 missed the measured gap, mostly an edge of absorption, by 0.4 eV on average, and was usually too wide.", "The remaining notes are on the crystal's structure and ground state.", "The gap in r²SCAN is typically 20 to 30% too narrow, by our tests."], "structure": {"cell": {"a": 4.881, "c": 9.562}, "sites": [["Cd", "2a", 0, 0, 0], ["Zr", "2a", 0, 0, 0.3303], ["W", "2a", 0, 0, 0.6654], ["O", "4c", 0.1788, 0.1788, 0.5101], ["O", "4c", 0.2009, 0.2009, 0.8043], ["O", "4c", 0.2234, 0.2234, 0.1802]], "relaxed_in": "r²SCAN", "starting_structure": "a calculated one from the Alexandria database"}, "values": {"refractive_index_at_long_wavelengths": 2.23, "electronic_permittivity": 4.97, "refractive_index_at_589_nm": 2.32, "refractive_index_at_589_nm_by_polarisation": {"across c": 2.32, "along c": 2.31}, "birefringence_at_long_wavelengths": 0.009, "birefringence_at_589_nm": 0.007, "abbe_number": 19, "onset_of_direct_absorption_at_1_per_μm_eV": 4.11, "onset_above_band_gap_eV": 0.35, "onset_of_direct_absorption_at_10_per_μm_eV": 4.21, "direct_absorption_at_589_nm_per_μm": 0, "efficiency_of_an_ideal_solar_cell_0.5_μm_thick_by_direct_absorption_percent": 0.0}, "ground_state": {"method": "r²SCAN", "program": "dft", "energy_above_hull_meV_per_atom": 86, "magnetic_order": "none"}, "notes_on_the_results": {"notes": ["Every transition is moved up by 0.99 eV, which makes the least direct gap 3.81 eV, as in HSE06. The band gap in HSE06 is 3.76 eV, and without phonons nothing is absorbed between the two.", "The transition across r²SCAN's least direct gap, at Γ, is forbidden or nearly so: its Kane energy 2|p|²/m is under 0.01 eV. The first transition at that point whose mean Kane energy is 1 eV or more lies 0.36 eV higher.", "Direct absorption that is under 1 per μm, but can still matter in a thick piece, begins at the least direct gap of 3.81 eV.", "Some polarisation reaches 1 per μm at 4.09 eV, and at 4.18 eV all of them do, a spread of 0.08 eV. By axis, it is first reached at 4.09 eV across c and 4.18 eV along c.", "Up to 11 eV, the mean ε₂, smoothed by 0.1 eV, has peaks of 8.2 at 5.5 eV and 4.6 at 7.3 eV."]}, "run_times": {"this_property": ["HSE06 single point with band energies (18 atoms, 75 k-points, bands at 7 k-points): 66 s on 16 vCPUs (Intel Xeon).", "r²SCAN single point with independent-particle optics (18 atoms, 64 k-points, 153 bands, k·p interpolation between the k-points): 68 s on 4 vCPUs (Intel Xeon).", "r²SCAN single point with independent-particle optics (18 atoms, 64 k-points, 1 k-point for the optics, 48 empty bands): 26 s on 4 vCPUs (Intel Xeon).", "Together these used 24 vCPU-minutes."]}}